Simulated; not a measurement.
{"fragment": "Si3H8", "formula": "Si3H8", "covered_by": "Ni*, 18 in the cell, or 15.6 a nm²", "face": "NiSi₂(111)", "about": "Part of a network of reactions for the thermal atomic layer deposition of NiSi2 on itself. The slab was cut from the crystal at rev-vdW-DF2's lattice (a = 5.437 Å), and is 10.9 Å thick, with its lowest 50% of atoms held and Si outermost. In rev-vdW-DF2 it had the lowest surface energy of 18 endings of 9 low-index faces that aren't polar, each in its smallest cell, at chemical potentials midway between those of the film's equilibria with its two neighbouring solids. In rev-vdW-DF2's tests of this slab with Cl, CO and an adatom, a finer k-mesh than the energies' moved an energy of adsorption by up to 0.02 eV (2.5%), a wider cell (where the site was the same) by 0.009 eV (1.1%), and more held layers by 0.01 eV (1.2%), where the percentages are of those energies' mean size.", "method": "Plane-wave PAW DFT in our DFT code. rev-vdW-DF2 made the structures and vibrations, from starts that learned potentials proposed, and r²SCAN+rVV10, optB88-vdW and RPBE are single points on those structures. optB88-vdW is close kin to rev-vdW-DF2, so their agreement shows little. RPBE has no dispersion, so it binds large fragments too weakly, to the slab and to each other. A star marks what is adsorbed. Energies are electronic, with no zero-point energy unless they say so. PET-MAD ran with D3 dispersion. The slab is Ni36Si72, with its lowest 54 atoms held, in a cell of 1.15 nm² by 30 Å, with a dipole correction. Its k-mesh is 2×2 shifted for structures and 3×3 shifted for energies, which are extrapolated from a Gaussian smearing of 0.2 eV. Each energy had a search for lower electronic states. rev-vdW-DF2's also tested for a magnet, and the other methods have spin only where it found one. But r²SCAN+rVV10, which favours magnets, was tried with spin on this layer in any case. In a bond or a structure the slab's atoms are marked (s) and the layer's (l), and z is from the slab's highest atom under the layer alone. Atoms count as bonded within 1.22 times the sum of their covalent radii plus 0.1 Å, and hollows of different stacking aren't told apart. Wavenumbers are with the slab held still, so by the reduced mass the stretch of a bond to one of its atoms is too low, by up to about half where that atom is much the lighter. The layer is held still too, so the stretch of a heavy atom's bond to one of its light atoms can be several times too low. The layer serves as the surface. Its atoms stay near their places in the lowest arrangement found in which all touch the slab, and none of the slab's moves by over about 1.8 Å. Each energy is taken against that layer alone. Whatever the equation names is added to the whole layer. Whether such a layer would form, or last at a process's temperature, isn't tested here.", "the_layer_alone_in_rev-vdW-DF2": {"copies_by_their_bonds": {"Ni to 3 Ni and 4 Si": 9, "Ni to 1 Ni and 3 Si": 9}, "contacts_of_bonding_length_between_copies": {"Ni–Ni": 27}, "it_rebuilds_the_face": "It moves atoms of the slab by up to about 1.4 Å."}, "known_errors": ["Against 9 binding energies of H, O and small molecules on Ru, Rh and Ir, derived from measurements, the mean absolute error was 0.33 eV (29% of the mean size) in rev-vdW-DF2, 0.49 (43%) in r²SCAN+rVV10, 0.33 (29%) in optB88-vdW and 0.29 (25%) in RPBE. In rev-vdW-DF2, all of them were too strong. RPBE's error is mostly that of NH₃ and two alkanes, which it binds too weakly or not at all. In rev-vdW-DF2, 7 differences between them of over 0.2 eV (0.61 on average) were 25% off, and 100% had the right sign. So rev-vdW-DF2 missed our pass mark (0.2 eV and 25%, with differences under 50% off and 85% right in sign). Trends between faces are barely tested. No measured case had a halogen, a precursor or a large ligand, or was on Mo or a compound.", "That check is of clean faces. Among spectators only two values were checked, water's binding among O on Ru and CO's barrier to burning among O on Rh (with 0.44 of a layer, against the measured 0.5), and the mean absolute error was 0.18 eV (20% of the mean size) in rev-vdW-DF2, 0.33 (37%) in r²SCAN+rVV10, 0.18 (21%) in optB88-vdW and 0.27 (30%) in RPBE. These are too few for a pass.", "A lower arrangement may exist. A fragment that is no step's reactant has seldom had such a start.", "Of 161 random states and tops on covered faces, a search twice as long from another seed found one lower by over 0.1 eV for 29 (18%), by 1.12 eV at most, and only a higher one for 25. It found one for 1 of the 2 that had none.", "In 14 random cases with no spin in the narrower cells, VASP's r²SCAN+rVV10 gave the saddles' heights over their two ends within 0.008 eV of this program's on average (1.0% of their mean size), and 0.04 eV at worst."], "search": "The learned potential PET-MAD relaxed 112 starts, and then 64 changes to the lowest. The starts brought the free molecule down onto the layer, and as that could bond its centre to the surface, 48 more were docked. Another learned potential relaxed the lowest again, with more starts. DFT relaxed 6 of the proposed structures. The given state is from one that was taken from the path of a step.", "reaction": "Si3H8(g) → Si3H8*", "its_energy_eV": {"clean": {"rev-vdW-DF2": -0.53, "r²SCAN+rVV10": -0.51, "optB88-vdW": -0.64, "RPBE": 0.29}}, "in_rev-vdW-DF2": {"bonded": "Si to 3 Ni and 1 Si; H to 1 Ni (×4); Si to 1 Ni; Si to 2 Ni and 1 Si", "bonded_on_the_clean_face": "no bond to the slab", "bonds_to_the_slab_Å": {"Si1–Ni(l)": [2.33, 2.36, 2.48], "Si1–Si(s)": [2.67], "H2–Ni(l)": [1.54], "H3–Ni(l)": [1.61], "Si5–Ni(l)": [2.31], "Si8–Ni(l)": [2.35, 2.4], "Si8–Si(s)": [2.75], "H9–Ni(l)": [1.52], "H11–Ni(l)": [1.52]}, "own_bonds_Å": {"Si1–H2": 1.76, "Si1–H3": 1.67, "Si1–H4": 1.5, "Si1–Si5": 2.9, "Si5–H6": 1.5, "Si5–H7": 1.5, "Si5–Si8": 2.36, "Si8–H9": 1.83, "Si8–H10": 1.5, "Si8–H11": 1.82}, "bader_charge_e": 0.19, "bader_charges_e": {"Si1": 1.59, "Si5": 1.47, "Si8": 1.22}, "work_function_eV": {"the_layer_alone": 4.96, "with_it": 5.04}, "wavenumbers_cm-1": "73 105 145 155 210 236 254 262 284 341 389 397 410 502 545 564 591 614 641 733 815 818 875 954 1257 1483 1739 1752 1775 2065 2082 2090 2091"}, "notes": ["Si3H8* is bound differently on the clean face (no bond to the slab), so the two faces' values are of unlike states."], "doubts": ["Some of these results are doubtful; see the notes after them."], "notes_on_the_results": {"doubts": ["On PET-MAD 40 of 112 starts of Si3H8* broke up, so it may split as it lands. Its state is only the lowest that stayed whole."]}, "run_times": ["a search for a fragment's layers with the learned potential PET-MAD (135 atoms): 3,081 s on 16 vCPUs (AMD EPYC).", "anneals by molecular dynamics, and relaxations with a learned potential, and not DFT (126 atoms): 50 s on one shared H100.", "relaxations with a learned potential, and not DFT, 2 runs (126 to 137 atoms): 1 to 36 s each on one shared H100.", "rev-vdW-DF2 relaxation of a slab in our DFT code, 9 runs (126 to 137 atoms): 171 to 643 s each on 16 vCPUs (AMD EPYC, Intel Xeon).", "rev-vdW-DF2 single point on a slab in our DFT code, with a search for lower electronic states, 4 runs (126 to 137 atoms): 41 to 895 s each on 16 vCPUs (AMD EPYC, Intel Xeon).", "a search for a fragment's poses with the learned potential PET-MAD (137 atoms): 1,425 s on 16 vCPUs (AMD EPYC).", "r²SCAN+rVV10 single point on a slab in our DFT code, with a search for lower electronic states, 2 runs (126 to 137 atoms): 439 to 452 s each on 16 vCPUs (Intel Xeon).", "optB88-vdW single point on a slab in our DFT code, with a search for lower electronic states, 2 runs (126 to 137 atoms): 110 to 133 s each on 16 vCPUs (Intel Xeon).", "RPBE single point on a slab in our DFT code, with a search for lower electronic states, 2 runs (126 to 137 atoms): 60 to 146 s each on 16 vCPUs (AMD EPYC, Intel Xeon).", "r²SCAN+rVV10 single point on a slab in our DFT code, with a search for lower electronic states, 2 runs (126 to 137 atoms): 345 to 729 s each on 32 vCPUs (AMD EPYC, Intel Xeon).", "rev-vdW-DF2 force constants of an adsorbate by finite differences in our DFT code, 2 runs (137 atoms): 808 to 940 s each on 16 vCPUs (Intel Xeon)."]}